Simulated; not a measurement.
{"formula": "Cr2MoO6", "space_group": "P4_2/mnm", "property": "magnetic ground state among collinear orders", "method": {"name": "r²SCAN+U (U = 1 eV on Cr and 2.7 eV on Mo)", "program": "dft", "known_error": "On oxides and halides with a U in our tests, it told rightly whether a magnet has a net moment or is an antiferromagnet in 158 of 184, missed measured ordered moments by 0.3 μB on average, and gave an order to 10 of 11 that really have none. Its competing phases and elements may have used one too. Put on one zero, their energies agreed within 0.13 meV per atom in nine of ten, but about one magnetic run in fifty ended in another state."}, "notes": ["The moments are spins alone, and a site's is that within a sphere whose radius is about 0.4 of its atom's shortest bond.", "In our tests on oxides, the gap in r²SCAN with a U missed measured ones by 0.5 eV on average, and was about as often too wide as too narrow."], "caution": "Some of these results are doubtful; see the notes after them.", "values": {"magnetic_order": "antiferromagnetic", "kind_of_order_is_decided_in_this_method": true, "net_moment_μB_per_formula_unit": 0.0, "site_moments_μB": {"Cr": [2.36, -2.36]}, "list_of_orders": [{"order": "the ground state's order (spins opposed in all of the Cr–Cr pairs at 2.95 Å)", "energy_meV_per_magnetic_atom": -7.3}, {"order": "parallel spins", "energy_meV_per_magnetic_atom": 0}, {"order": "spins opposed in none of the Cr–Cr pairs at 2.95 Å, half at 3.56 Å and all at 5.94 Å", "energy_meV_per_magnetic_atom": 1.4}, {"order": "spins opposed in none of the Cr–Cr pairs at 2.95 Å, half at 3.56 Å and none at 5.94 Å", "energy_meV_per_magnetic_atom": 1.5}]}, "structure": {"cell": {"a": 4.582, "c": 8.852}, "sites": [["Cr", "4e", 0, 0, 0.3351], ["Mo", "2a", 0, 0, 0], ["O", "4f", 0.3001, 0.3001, 0], ["O", "8j", 0.3045, 0.3045, 0.3397]], "relaxed_in": "r²SCAN+U (U = 1 eV on Cr and 2.7 eV on Mo)", "starting_structure": "a guess, made by putting other elements into another crystal's structure, and relaxing or resizing it with learned potentials"}, "ground_state": {"method": "r²SCAN+U", "program": "dft", "energy_above_hull_meV_per_atom": 12}, "notes_on_the_results": {"notes": ["By their coarse meshes of k-points, the list's energies can be several meV off.", "Spins are opposed in all of the Cr–Cr pairs at 2.92 Å and in none at 3.57 Å. The spins form (001) layers 1.5 to 2.9 Å apart, two up and two down.", "This is the lowest state found from 16 collinear starts. The list's distances and energies, per Cr, are from rougher runs with fewer k-points, on the structure relaxed from parallel spins. With the two compared states relaxed and with the full k-points, this state lies 9.0 meV per Cr below parallel spins. The list leaves out further states, from +1.8 up."]}}